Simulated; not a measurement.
{"formula": "Rh5Pt4", "space_group": "I4/mmm", "property": "electric field gradients and quadrupole couplings", "method": {"name": "r²SCAN", "program": "dft", "known_error": "These runs use's own PAW data, which differ from the ground state's."}, "notes": ["The gradients are for atoms at rest. Vzz is the tensor's principal value of largest size. A site's number counts its element's sites in the structure's order.", "Spin–orbit coupling is left out, which can move the gradients at and beside Pt. In our tests it moved some heavy elements' by next to nothing, and Bi's in Bi₂Se₃ by over half.", "We haven't compared a gradient at Pt with measurement, so the known error doesn't cover it."], "caution": "Some of these results are doubtful; see the notes after them.", "values": {"sites": {"Rh1": {"Vzz_1e21_V_per_m2": 0.28, "asymmetry": 0.0}, "Rh2": {"Vzz_1e21_V_per_m2": -1.02, "asymmetry": 0.45}, "Pt": {"Vzz_1e21_V_per_m2": -0.47, "asymmetry": 0.01, "Vzz_axis": "at right angles to c"}}}, "structure": {"cell": {"a": 8.202, "c": 3.856}, "sites": [["Rh", "2a", 0, 0, 0], ["Rh", "8i", 0.3378, 0, 0], ["Pt", "8h", 0.3333, 0.3333, 0]], "relaxed_in": "r²SCAN", "starting_structure": "a calculated one from the Alexandria database"}, "ground_state": {"method": "r²SCAN", "program": "dft", "energy_above_hull_meV_per_atom": 5, "magnetic_order": "none"}, "notes_on_the_results": {"notes": ["At Pt, a coarser mesh of k-points changes the gradient by 11%.", "Among the atoms of Pt, Vzz lies along 2 different directions.", "By Löwdin's projections in the DFT code, Pt's d orbitals hold 8.86 electrons, and dxy + dx²−y² − (dxz + dyz)/2 − dz² is +0.01, with z along the axis of Vzz. These counts move charge from anions to cations, so they compare only between sites with like neighbours, and to about 0.03 electron. A positive imbalance makes Vzz more positive, but uneven p orbitals, which aren't counted, often outweigh it.", "The gradient at Pt is what is left of large parts that cancel.", "At Rh1 and Rh2, a coarser mesh of k-points may change the gradient by up to a quarter, or by 0.04 × 10²¹ V/m² where it is small."]}, "run_times": {"this_property": ["r²SCAN single point with electric field gradients (9 atoms, 3,000 k-points): 94 s on 4 vCPUs (Intel Xeon).", "r²SCAN single point with electric field gradients on a coarser k-mesh as a check (9 atoms, 1,536 k-points): 28 s on 4 vCPUs (Intel Xeon).", "r²SCAN single point (9 atoms, 648 k-points): 27 s on 4 vCPUs (AMD EPYC).", "Together these used 9.9 vCPU-minutes."]}}